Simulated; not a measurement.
{"formula": "Rb2CaPbCl6", "space_group": "P2_1/c", "property": "Bader charges", "method": {"name": "r²SCAN+rVV10, with Bader's analysis of the density", "program": "our DFT code", "known_error": "In our tests on over 100 crystals, our DFT code's and VASP's mean charges of an element differed by 0.01 e in the median, and by about 0.3 e at most, in perchlorates, where our DFT code's match a calculation with all the electrons."}, "notes": ["A Bader charge is not an oxidation state: in a salt it's usually smaller, and in an alloy it also counts how the atoms share the space.", "Our own script averages the atoms' charges, and gives any maximum of the density on a bond between two like atoms of a non-metal or metalloid to those atoms.", "The values leave out spin–orbit coupling.", "The remaining notes are on the crystal's structure and ground state.", "Without spin–orbit coupling, the gap in r²SCAN+rVV10 of a halide of Tl or Pb is typically about 10% too narrow.", "With spin–orbit coupling a gap in r²SCAN+rVV10 is usually too narrow, so it needn't be nearer the real one than the gap without."], "structure": {"cell": {"a": 7.372, "b": 7.817, "c": 13.03, "beta": 124.51}, "sites": [["Rb", "4e", 0.2252, 0.0732, 0.7495], ["Ca", "2a", 0, 0, 0], ["Pb", "2d", 0.5, 0, 0.5], ["Cl", "4e", 0.1352, 0.2046, 0.4513], ["Cl", "4e", 0.2542, 0.6901, 0.4526], ["Cl", "4e", 0.3377, 0.0227, 0.2428]], "relaxed_in": "r²SCAN+rVV10", "starting_structure": "a calculated one from the Alexandria database"}, "values": {"mean_charges_e": {"Rb": 0.87, "Ca": 1.59, "Pb": 1.34, "Cl": -0.78}, "mean_basin_volumes_Å3": {"Rb": 28.4, "Ca": 13.0, "Pb": 23.6, "Cl": 35.6}}, "ground_state": {"method": "r²SCAN+rVV10", "program": "our DFT code", "energy_above_hull_meV_per_atom": 18, "magnetic_order": "none"}, "run_times": {"this_property": ["Our DFT code, r²SCAN+rVV10 single point with Bader charges (20 atoms, 72 k-points): 29 s on 16 vCPUs (Intel Xeon)."]}}